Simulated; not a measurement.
{"formula": "LaCo4Ga", "space_group": "P-6m2", "property": "orbital make-up of the electronic states", "method": {"name": "r²SCAN, with Löwdin's projections of the states", "program": "our DFT code", "known_error": "In our tests on 61 crystals, our DFT code and VASP agreed within 0.05 eV on a centre and 1 point on a share nine times in ten, but another choice of orbitals often changes a share by 10 to 60% of itself, and typically moves a centre by 0.1 eV, or by 0.3 for an early metal's d and 0.7 for a metal's p."}, "notes": ["Our DFT code projects the states on free atoms' orbitals, made orthogonal by Löwdin's method, and our own script averages over energy, so counts and shares are approximate.", "A shell's centre is the mean energy of the middle 80% of its filled states, over all its element's atoms, and its marks are the means around their 10% and 90% points. Its count includes its share of the bonds, so a formally empty shell has one too.", "Energies are from the Fermi level, and states are counted down to −12 eV, or −17 for La 5d, Ga 4s and Ga 4p. A shell may have gaps between its marks, so its centre is a mean and needn't be a level. Weight in a distant band can pull a mark far out, and the centre too.", "Densities of states are of both spins, and are converged to about 5%, except beside narrow peaks and in dips. Those at the Fermi level are averaged over about 0.1 eV, so beside a steep edge they take in its tail.", "The rest of the states lies in shells that aren't named, such as most elements' outer s, or in no orbital, as between the atoms. Most metals' empty p shells aren't projected on, so their neighbours' counts and shares take in part of that weight.", "The d shell of La is wide enough to take in part of the neighbours' states, so its weight in the filled states and at the Fermi level can be too high.", "The f shell of La is empty in the free atom, so its count is mixed in from other states, and its weight in the filled states and at the Fermi level depends much on the projection.", "The remaining notes are on the crystal's structure and ground state.", "r²SCAN puts the magnetic metals Cr, Fe and Co too low in energy beside many of their compounds, so one that has been made can seem unstable, most of all where that element is among its competing phases.", "r²SCAN can give a metal moments that are too large, or that the real one lacks, and can choose the wrong order."], "values": {"filled_shells": {"La 5d": {"electrons_per_atom": 2.5, "centre_eV": -2.71, "lower_mark_eV": -6.2, "upper_mark_eV": -0.5}, "La 4f": {"electrons_per_atom": 0.2, "centre_eV": -1.9, "lower_mark_eV": -4.1, "upper_mark_eV": -0.2}, "Co 3d": {"electrons_per_atom": 7.8, "centre_eV": -2.42, "lower_mark_eV": -4.1, "upper_mark_eV": -0.7}, "Ga 4s": {"electrons_per_atom": 1.3, "centre_eV": -7.07, "lower_mark_eV": -9.0, "upper_mark_eV": -2.7}, "Ga 4p": {"electrons_per_atom": 2.6, "centre_eV": -3.25, "lower_mark_eV": -7.6, "upper_mark_eV": -0.7}}, "states_at_the_fermi_level_per_eV_per_atom": 0.9, "mean_states_per_eV_per_atom_in_ranges_from_the_fermi_level": {"−1.5 to 0 eV": 1.01, "−0.3 to 0 eV": 0.89, "0 to 0.3 eV": 0.91, "0 to 1.5 eV": 0.94}, "shares_at_the_fermi_level_percent": {"Co 3d": 76, "Ga 4p": 7, "La 5d": 7, "La 4f": 2, "Ga 4s": 1, "the rest": 7}, "states_at_the_fermi_level_per_eV_per_atom_of_its_element": {"La 5d": 0.39, "La 4f": 0.091, "Co 3d": 1.02, "Ga 4s": 0.046, "Ga 4p": 0.39}}, "structure": {"cell": {"a": 5.223, "c": 3.856}, "sites": [["La", "1a", 0, 0, 0], ["Co", "1c", "1/3", "2/3", 0], ["Co", "3k", 0.495, 0.505, 0.5], ["Ga", "1e", "2/3", "1/3", 0]], "relaxed_in": "r²SCAN", "starting_structure": "a guess, made by putting other elements into another crystal's structure, and relaxing or resizing it with learned potentials"}, "ground_state": {"method": "r²SCAN", "program": "our DFT code", "energy_above_hull_meV_per_atom": 160, "magnetic_order": "ferromagnetic"}, "notes_on_the_results": {"notes": ["Within 1.5 eV of the Fermi level the density of states, per eV and atom and averaged over about 0.1 eV, is highest (1.42) at +0.60 eV. Within 1.5 eV of the Fermi level it is lowest (0.62) at +1.05 eV.", "The remaining notes are on the crystal's structure and ground state.", "Another structure of this formula, one built by analogy with a form of TbCo₄Ga, in space group P6/mmm, lies 64 meV per atom below the crystal."]}, "run_times": {"this_property": ["Our DFT code, r²SCAN single point with density of states (6 atoms, 576 k-points, 3,825-point k-mesh for the density of states, spin-polarised): 52 s on 16 vCPUs (Intel Xeon)."]}}